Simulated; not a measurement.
{"formula": "CuHg2AlSe4", "space_group": "I-4", "property": "band gap", "method": {"name": "HSE06, without phonons or spin–orbit coupling, but for the values that name the coupling", "program": "dft", "known_error": "In our tests on 80 compounds of Cu or Ag, HSE06 missed the measured gap by 0.35 eV on average, and was usually too narrow."}, "notes": ["The change that spin–orbit coupling makes to the gap is from HSE06 made self-consistent with it.", "The remaining notes are on the crystal's structure and ground state.", "The ground state's two gaps alone don't show whether spin–orbit coupling has inverted the bands."], "structure": {"cell": {"a": 5.885, "c": 11.475}, "sites": [["Cu", "2a", 0, 0, 0], ["Hg", "2b", 0, 0, 0.5], ["Hg", "2c", 0, 0.5, 0.25], ["Al", "2d", 0, 0.5, 0.75], ["Se", "8g", 0.21, 0.2506, 0.8758]], "relaxed_in": "r²SCAN+rVV10", "starting_structure": "a calculated one from the Alexandria database"}, "values": {"band_gap_eV": 0.88, "gap_type": "direct", "valence_top_at": "Γ", "conduction_bottom_at": "Γ", "least_direct_gap_eV": 0.88, "band_gap_with_spin_orbit_eV": 0.79, "least_direct_gap_with_spin_orbit_eV": 0.79}, "ground_state": {"method": "r²SCAN+rVV10", "program": "dft", "energy_above_hull_meV_per_atom": 7, "band_gap_eV": 0.15, "band_gap_with_spin_orbit_eV": 0.1, "magnetic_order": "none"}, "run_times": {"this_property": ["HSE06 single point with band energies, 2 runs (8 atoms, 75 k-points): 90 s (bands at 3 k-points) and 1.9 min (bands at 1 k-point) on 16 vCPUs.", "HSE06 single point (8 atoms, 75 k-points): 47 s on 16 vCPUs (AMD EPYC).", "HSE06+SOC single point (8 atoms, 75 k-points): 7.4 min on 16 vCPUs (AMD EPYC).", "HSE06+SOC single point with band energies (8 atoms, 75 k-points, bands at 3 k-points): 5.2 min on 32 vCPUs (AMD EPYC).", "Together these used 5.9 vCPU-hours."]}}